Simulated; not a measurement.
{"formula": "SrIrPtAl2", "space_group": "P4/nmm", "property": "orbital make-up of the electronic states", "method": {"name": "r²SCAN, with Löwdin's projections of the states", "program": "our DFT code", "known_error": "In our tests on 61 crystals, our DFT code and VASP agreed within 0.05 eV on a centre and 1 point on a share nine times in ten, but another choice of orbitals often changes a share by 10 to 60% of itself, and typically moves a centre by 0.1 eV, or by 0.3 for an early metal's d and 0.7 for a metal's p."}, "notes": ["Our DFT code projects the states on free atoms' orbitals, made orthogonal by Löwdin's method, and our own script averages over energy, so counts and shares are approximate.", "A shell's centre is the mean energy of the middle 80% of its filled states, over all its element's atoms, and its marks are the means around their 10% and 90% points. Its count includes its share of the bonds, so a formally empty shell has one too.", "Energies are from the Fermi level, and states are counted down to −12 eV, or −17 for Al 3p. A shell may have gaps between its marks, so its centre is a mean and needn't be a level. Weight in a distant band can pull a mark far out, and the centre too.", "Densities of states are of both spins, and are converged to about 5%, except beside narrow peaks and in dips. Those at the Fermi level are averaged over about 0.1 eV, so beside a steep edge they take in its tail.", "The rest of the states lies in shells that aren't named, such as most elements' outer s, or in no orbital, as between the atoms. Most metals' empty p shells aren't projected on, so their neighbours' counts and shares take in part of that weight.", "The empty d shell of Sr is projected on for the shares, and not for the counts.", "The d shell of Sr is wide enough to take in part of the neighbours' states, so its weight at the Fermi level can be too high.", "These states are calculated without spin–orbit coupling, which would split Ir 5d and Pt 5d."], "structure": {"origin_choice": 2, "cell": {"a": 4.346, "c": 10.239}, "sites": [["Sr", "2c", 0.25, 0.25, 0.2368], ["Ir", "2a", 0.75, 0.25, 0], ["Pt", "2c", 0.25, 0.25, 0.6283], ["Al", "2b", 0.75, 0.25, 0.5], ["Al", "2c", 0.25, 0.25, 0.8847]], "relaxed_in": "r²SCAN", "starting_structure": "a calculated one from the Open Quantum Materials Database"}, "values": {"filled_shells": {"Ir 5d": {"electrons_per_atom": 8.3, "centre_eV": -2.58, "lower_mark_eV": -4.5, "upper_mark_eV": -1.2}, "Pt 5d": {"electrons_per_atom": 9.2, "centre_eV": -3.77, "lower_mark_eV": -5.0, "upper_mark_eV": -2.6}, "Al 3p": {"electrons_per_atom": 2.2, "centre_eV": -3.32, "lower_mark_eV": -6.4, "upper_mark_eV": -0.5}}, "states_at_the_fermi_level_per_eV_per_atom": 0.37, "mean_states_per_eV_per_atom_in_ranges_from_the_fermi_level": {"−1.5 to 0 eV": 0.44, "−0.3 to 0 eV": 0.39, "0 to 0.3 eV": 0.39, "0 to 1.5 eV": 0.4}, "shares_at_the_fermi_level_percent": {"Al 3p": 42, "Sr 4d": 17, "Ir 5d": 13, "Pt 5d": 11, "the rest": 17}, "states_at_the_fermi_level_per_eV_per_atom_of_its_element": {"Sr 4d": 0.32, "Ir 5d": 0.25, "Pt 5d": 0.2, "Al 3p": 0.39}}, "ground_state": {"method": "r²SCAN", "program": "our DFT code", "energy_above_hull_meV_per_atom": 31, "magnetic_order": "none"}, "notes_on_the_results": {"notes": ["Within 1.5 eV of the Fermi level the density of states, per eV and atom and averaged over about 0.1 eV, is highest (0.74) at the lower end of that range. Within 1.5 eV of the Fermi level it is lowest (0.33) at −0.65 eV."]}, "run_times": {"this_property": ["Our DFT code, r²SCAN single point with density of states, 2 runs (10 atoms, 256 k-points, 1,575-point k-mesh for the density of states): 11 to 14 s each on 16 vCPUs (AMD EPYC).", "Of these, the runs added for the analysis of the shells (methods run: r²SCAN) used 2.9 vCPU-minutes.", "Of these, the runs added for the analysis of the Fermi level (methods run: r²SCAN) used 3.7 vCPU-minutes.", "A calculation may also rest on runs that weren't added for it."]}}